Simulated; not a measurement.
{"formula": "SrGaN", "space_group": "P4/nmm", "property": "electric field gradients and quadrupole couplings", "method": {"name": "r²SCAN", "program": "dft", "known_error": "In our tests on 74 crystals, 83 quadrupole couplings of various elements lay typically 10% from the measured ones, and within 25% four times in five, though small ones can be far off."}, "notes": ["The gradients are for atoms at rest. Vzz is the tensor's principal value of largest size. A coupling is the size of eQVzz/h, for the isotope's tabulated quadrupole moment Q (Stone, IAEA, INDC(NDS)-0833, 2021)."], "caution": "Some of these results are doubtful; see the notes after them.", "values": {"sites": {"Sr": {"Vzz_1e21_V_per_m2": 5.42, "asymmetry": 0.0, "isotope": "87Sr", "quadrupole_coupling_size_MHz": 40.0, "highest_NQR_line_MHz": 6.66}, "Ga": {"Vzz_1e21_V_per_m2": -20.9, "asymmetry": 0.0, "Vzz_axis": "along c (towards a neighbouring N)", "isotope": "69Ga", "quadrupole_coupling_size_MHz": 86.5, "highest_NQR_line_MHz": 43.3}, "N": {"Vzz_1e21_V_per_m2": 1.79, "asymmetry": 0.0, "isotope": "14N", "quadrupole_coupling_size_MHz": 0.885, "highest_NQR_line_MHz": 0.664}}}, "structure": {"origin_choice": 2, "cell": {"a": 3.805, "c": 7.744}, "sites": [["Sr", "2c", 0.25, 0.25, 0.1567], ["Ga", "2c", 0.25, 0.25, 0.5813], ["N", "2c", 0.25, 0.25, 0.8188]], "relaxed_in": "r²SCAN", "starting_structure": "a calculated one, made by putting other elements into a structure from the Materials Project or the Crystallography Open Database and relaxing it with the learned potential PET-OMat"}, "ground_state": {"method": "r²SCAN", "program": "dft", "energy_above_hull_meV_per_atom": 22, "magnetic_order": "none"}, "notes_on_the_results": {"notes": ["By Löwdin's projections, Ga's p orbital along the axis of Vzz holds 0.67 electrons, and the two across it 0.55 each on average. These counts move charge from anions to cations, so they compare only between sites with like neighbours, and to about 0.03 electron. In our tests an imbalance of under 0.2 electron followed the gradient poorly.", "At Sr and N, a coarser mesh of k-points may change the gradient by up to a quarter, or by 0.04 × 10²¹ V/m² where it is small."]}, "run_times": {"this_property": ["r²SCAN single point with electric field gradients (6 atoms, 3,388 k-points): 8 s on 16 vCPUs (AMD EPYC).", "r²SCAN single point with electric field gradients (6 atoms, 1,620 k-points): 15 s on 4 vCPUs (AMD EPYC).", "r²SCAN single point (6 atoms, 810 k-points): 12 s on 4 vCPUs (AMD EPYC).", "Together these used 3.9 vCPU-minutes."]}}